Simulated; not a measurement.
{"formula": "La7Zn3", "space_group": "C2/m", "property": "orbital make-up of the electronic states", "method": {"name": "r²SCAN, with Löwdin's projections of the states", "program": "our DFT code", "known_error": "In our tests on 61 crystals, our DFT code and VASP agreed within 0.05 eV on a centre and 1 point on a share nine times in ten, but another choice of orbitals often changes a share by 10 to 60% of itself, and typically moves a centre by 0.1 eV, or by 0.3 for an early metal's d and 0.7 for a metal's p."}, "notes": ["Our DFT code projects the states on free atoms' orbitals, made orthogonal by Löwdin's method, and our own script averages over energy, so counts and shares are approximate.", "A shell's centre is the mean energy of the middle 80% of its filled states, over all its element's atoms, and its marks are the means around their 10% and 90% points. Its count includes its share of the bonds, so a formally empty shell has one too.", "In our tests against measurement (in arXiv:1505.05245 and arXiv:2007.11150), r²SCAN put the d states of Zn and Cd 1.6 to 3.2 eV too high.", "Energies are from the Fermi level, and states are counted down to −12 eV, or −17 for La 5d and Zn 3d. A shell may have gaps between its marks, so its centre is a mean and needn't be a level. Weight in a distant band can pull a mark far out, and the centre too.", "Densities of states are of both spins, and are converged to about 5%, except beside narrow peaks and in dips. Those at the Fermi level are averaged over about 0.1 eV, so beside a steep edge they take in its tail.", "The rest of the states lies in shells that aren't named, such as most elements' outer s, or in no orbital, as between the atoms. Most metals' empty p shells aren't projected on, so their neighbours' counts and shares take in part of that weight.", "The d shell of La is wide enough to take in part of the neighbours' states, so its weight in the filled states and at the Fermi level can be too high.", "The f shell of La is empty in the free atom, so its count is mixed in from other states, and its weight in the filled states and at the Fermi level depends much on the projection."], "values": {"filled_shells": {"La 5d": {"electrons_per_atom": 2.5, "centre_eV": -1.1, "lower_mark_eV": -3.4, "upper_mark_eV": -0.2}, "La 4f": {"electrons_per_atom": 0.1, "centre_eV": -0.71, "lower_mark_eV": -2.7, "upper_mark_eV": -0.1}, "Zn 3d": {"electrons_per_atom": 9.9, "centre_eV": -7.0, "lower_mark_eV": -7.1, "upper_mark_eV": -6.9}}, "states_at_the_fermi_level_per_eV_per_atom": 0.97, "mean_states_per_eV_per_atom_in_ranges_from_the_fermi_level": {"−1.5 to 0 eV": 1.09, "−0.3 to 0 eV": 1.1, "0 to 0.3 eV": 0.9, "0 to 1.5 eV": 1.37}, "shares_at_the_fermi_level_percent": {"La 5d": 75, "La 4f": 8, "Zn 3d": 1, "the rest": 16}, "states_at_the_fermi_level_per_eV_per_atom_of_its_element": {"La 5d": 1.04, "La 4f": 0.12, "Zn 3d": 0.017}}, "structure": {"cell": {"a": 17.248, "b": 5.3, "c": 6.916, "beta": 106.06}, "sites": [["La", "2a", 0, 0, 0], ["La", "4i", 0.1933, 0, 0.6407], ["La", "4i", 0.3536, 0, 0.066], ["La", "4i", 0.4226, 0, 0.634], ["Zn", "2c", 0, 0, 0.5], ["Zn", "4i", 0.1911, 0, 0.1921]], "relaxed_in": "r²SCAN", "starting_structure": "a calculated one from the Alexandria database"}, "ground_state": {"method": "r²SCAN", "program": "our DFT code", "energy_above_hull_meV_per_atom": 29, "magnetic_order": "none"}, "notes_on_the_results": {"notes": ["Within 1.5 eV of the Fermi level the density of states, per eV and atom and averaged over about 0.1 eV, is highest (2.00) at the upper end of that range. Within 1.5 eV of the Fermi level it is lowest (0.87) at +0.10 eV."]}, "run_times": {"this_property": ["Our DFT code, r²SCAN single point with density of states (10 atoms, 294 k-points, 1,690-point k-mesh for the density of states): 64 s on 16 vCPUs (AMD EPYC)."]}}